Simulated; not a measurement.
{"formula": "Hg3MnBr8", "space_group": "R-3m", "property": "magnetocrystalline anisotropy and orbital moments", "method": {"name": "r²SCAN with spin–orbit coupling, in the projected form, by second variation", "program": "dft", "known_error": "On insulators with first-row d³ or high-spin d⁵ ions in our tests, it missed the measured anisotropy by up to 0.35 meV per magnetic atom. On eight of those in the DFT code, second variation missed by up to 0.13 meV, which was half of that crystal's measured value, and gave the wrong sign for one with a tiny anisotropy. r²SCAN has no unique form for spins that can tilt. On 60 random magnets with small cells, in the DFT code but with older PAW data and coarser k-meshes, the spin–orbit part in its multicollinear form, which we trust less, differed from the projected form's by a median of 21%, and had the other sign for 6. In the projected form, second variation came within 10% of self-consistent runs for 56 of the 58 of those that had both."}, "notes": ["Spin–orbit coupling is added to the collinear state by second variation. In r²SCAN the spin moments within atomic spheres are Mn ±4.53 μB. This calculation leaves out the U, so its moments and gap differ from the ground state's. Without spin–orbit coupling, and on a rough k-mesh, the gap is about 1.6 eV.", "The anisotropy is for 0 K, and includes the dipolar energy. We haven't tested the orbital moments against measurements.", "The remaining notes are on the crystal's structure and ground state.", "In our tests on five chlorides and bromides, the gap in r²SCAN with a U was up to 1.5 eV too narrow.", "r²SCAN+U+rVV10 can choose the wrong magnetic order, or give one to a crystal that really has none."], "structure": {"cell": {"a": 7.995, "c": 18.806}, "sites": [["Hg", "9d", 0.5, 0, 0.5], ["Mn", "3b", 0, 0, 0.5], ["Br", "6c", 0, 0, 0.2512], ["Br", "18h", 0.1603, 0.8397, 0.5832]], "relaxed_in": "r²SCAN+U+rVV10 (U = 1.7 eV on Mn)", "starting_structure": "a calculated one from the Alexandria database"}, "values": {"anisotropy_constant_MJ_per_m3": 0.0022, "anisotropy_energy_meV_per_magnetic_atom": 0.0047, "easy_axis": "a", "hard_axis": "[122]", "direction_is_clear_of_the_known_error": false, "orbital_moments_μB": {"spins along a": {"Mn": 0.013}, "spins along [0.50 1 −0.14]": {"Mn": 0.013}}}, "ground_state": {"method": "r²SCAN+U+rVV10", "program": "dft", "energy_above_hull_meV_per_atom": 20, "magnetic_order": "antiferromagnetic"}, "notes_on_the_results": {"notes": ["In the calculated order, spins are opposed in 2/3 of the Mn–Mn pairs at 7.78 Å and in 2/3 at 7.99 Å. The real crystal's pattern can be another.", "The easiest direction comes out as a. Spins along [0.50 1 −0.14] cost 0.0047 meV per magnetic atom more, and along [122], the hardest, 0.0291. The barrier between the first two is K = 0.0022 MJ/m³. K is less than semilocal functionals usually miss by in an insulator, so which direction is easier isn't settled. The order has less symmetry than the crystal, and this is for the domain whose spins are reversed by the shortest step along [211] and kept by that along [1 2 −1].", "In meV per magnetic atom, the energy along [0.50 1 −0.14] less that along a is made of +0.0018 from spin–orbit coupling in second variation and +0.0030 from the dipolar fields between the atoms (without a sample's shape). Half the change in each element's spin–orbit energy is Hg +0.0002, Mn +0.0016, Br +0.0000. That splits what two elements cause together equally between them, and would add up to the first part if second order were exact.", "Orbital moments are means over a site's atoms, projected on orthogonalised (Löwdin) atomic orbitals, in second variation, and positive where parallel to the atom's spin.", "The dipolar part is summed over the spin density of the run without spin–orbit coupling. It leaves out each atom's field on itself, taking an atom to be all the points that lie nearest to it.", "In its projected form, r²SCAN sees the spin density only along the direction that is being tested, so a tilt of the spins away from that direction has no exchange field.", "The finest k-mesh has 144 points, with a smearing of 0.05 eV. The directions are compared by their free energies at that smearing. The PAW data and the cutoff, of 528 eV, are the defaults of the DFT code.", "The remaining notes are on the crystal's structure and ground state.", "The spins lie 7.8 Å or more apart and hardly couple, so they would be paramagnetic at all but the lowest temperatures."]}, "run_times": {"this_property": ["r²SCAN single point (24 atoms, 18 k-points, spin-polarised): 18 s on 8 vCPUs (Intel Xeon).", "NumPy and SciPy, dipolar sum over the spin density: 15 s on 8 vCPUs (Intel Xeon).", "r²SCAN single point with force-theorem magnetic anisotropy, continued from the converged state, 2 runs (24 atoms, 18 k-points, spin-polarised): 68 s and 3.8 min (144-point k-mesh for the non-self-consistent bands) on 8 vCPUs (Intel Xeon).", "Together these used 44 vCPU-minutes."]}}